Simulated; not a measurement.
{"formula": "Ag4SF", "space_group": "P-1", "property": "orbital make-up of the electronic states", "method": {"name": "r²SCAN, with Löwdin's projections of the states", "program": "our DFT code", "known_error": "In our tests on 61 crystals, our DFT code and VASP agreed within 0.05 eV on a centre and 1 point on a share nine times in ten, but another choice of orbitals often changes a share by 10 to 60% of itself, and typically moves a centre by 0.1 eV, or by 0.3 for an early metal's d and 0.7 for a metal's p."}, "notes": ["Our DFT code projects the states on free atoms' orbitals, made orthogonal by Löwdin's method, and our own script averages over energy, so counts and shares are approximate.", "A shell's centre is the mean energy of the middle 80% of its filled states, over all its element's atoms, and its marks are the means around their 10% and 90% points. Its count includes its share of the bonds, so a formally empty shell has one too.", "What a shell has below the lowest energy that is counted, as in the 2s bands of N, O and F, is left out, so its count can be short.", "Energies are from the valence-band top, and states are counted down to −12 eV. A shell may have gaps between its marks, so its centre is a mean and needn't be a level. Weight in a distant band can pull a mark far out, and the centre too.", "The shares of the highest filled and the lowest empty state are means over any states that are degenerate with them. Those within 0.3 eV can differ, since a flatter band nearby can outweigh that state.", "The remaining notes are on the crystal's structure and ground state.", "r²SCAN puts Cu's and Ag's filled d levels too high, so such a compound's gap is typically 0.6 to 1.1 eV too narrow, and can close."], "caution": "Some of these results are doubtful; see the notes after them.", "structure": {"cell": {"a": 6.094, "b": 6.18, "c": 6.79, "alpha": 64.32, "beta": 73.22, "gamma": 63.03}, "sites": [["Ag", "2i", 0.0236, 0.2287, 0.1114], ["Ag", "2i", 0.0691, 0.2339, 0.6889], ["Ag", "2i", 0.3118, 0.8361, 0.4829], ["Ag", "2i", 0.3629, 0.7828, 0.0147], ["S", "2i", 0.2783, 0.3002, 0.2865], ["F", "2i", 0.3477, 0.4232, 0.7201]], "relaxed_in": "r²SCAN", "starting_structure": "a calculated one from the Alexandria database"}, "values": {"filled_shells": {"Ag 4d": {"electrons_per_atom": 9.8, "centre_eV": -4.24, "lower_mark_eV": -5.8, "upper_mark_eV": -2.8}, "S 3p": {"electrons_per_atom": 4.9, "centre_eV": -3.68, "lower_mark_eV": -6.3, "upper_mark_eV": -1.1}, "F 2p": {"electrons_per_atom": 5.7, "centre_eV": -5.04, "lower_mark_eV": -6.4, "upper_mark_eV": -2.7}}, "shares_within_0.3_eV_of_the_valence_band_top_percent": {"S 3p": 46, "Ag 4d": 24, "F 2p": 2, "the rest": 29}, "shares_within_0.3_eV_of_the_conduction_band_bottom_percent": {"S 3p": 16, "Ag 4d": 15, "F 2p": 4, "the rest": 65}, "shares_of_the_highest_filled_state_percent": {"S 3p": 47, "Ag 4d": 23, "F 2p": 2, "the rest": 29}, "shares_of_the_lowest_empty_state_percent": {"Ag 4d": 15, "S 3p": 10, "F 2p": 7, "the rest": 68}}, "ground_state": {"method": "r²SCAN", "program": "our DFT code", "energy_above_hull_meV_per_atom": 29, "magnetic_order": "none"}, "notes_on_the_results": {"notes": ["The rest of the states lies in shells that aren't named, such as most elements' outer s, or in no orbital, as between the atoms. At the conduction-band bottom it is so large that the named shells are a poor description. Most metals' empty p shells aren't projected on, so their neighbours' counts and shares take in part of that weight."]}, "run_times": {"this_property": ["Our DFT code, r²SCAN single point with density of states (12 atoms, 180 k-points, 1,089-point k-mesh for the density of states): 61 s on 16 vCPUs (AMD EPYC)."]}}